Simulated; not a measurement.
{"formula": "TiMn2", "space_group": "P6_3/mmc", "property": "shifts of the vibrations at Γ with pressure", "method": {"name": "harmonic modes at Γ, from force constants by displacements in r²SCAN, in cells with 2% less and more volume, with the shape and atoms relaxed, in the same magnetic order", "program": "The DFT code, with our own scripts for the modes and their slopes", "known_error": "In our only test on a metal, Sb, the slope was nearly twice the measured one, while in 14 insulators without moments, half of 62 measured slopes, all under 10 cm⁻¹ per GPa, were met within 0.4."}, "notes": ["A Grüneisen parameter is −d ln ν/d ln V, and a slope is that times the frequency over the bulk modulus, both at zero pressure and 0 K.", "In our tests, two codes' Grüneisen parameters differed by up to 0.15 for lines above 170 cm⁻¹, and mostly by up to 0.4 for those from 90 to 150, and none under 90 was compared. For a line near 90 cm⁻¹ that pressure softens fast, they were −5.9 and −4.4.", "In our tests on 20 non-magnetic metals in r²SCAN, 1.5 times the k-points along each axis changed the highest line's Grüneisen parameter by 3% or less in 18, and by 10 and 14% in the other two.", "The magnetic order lowers the symmetry, and so splits some lines. Their means are given.", "The k-points can move a metal's low modes far: in our tests a denser mesh raised one by half in one metal, and made a large imaginary one real in another.", "The remaining notes are on the crystal's structure and ground state.", "r²SCAN can give a metal moments that are too large, or that the real one lacks, and can choose the wrong order."], "caution": "Some of these results are doubtful; see the notes after them.", "values": {"highest_mode_slope_cm-1_per_GPa": 4.9, "highest_mode_gruneisen_parameter": 1.13, "least_gruneisen_parameter_of_modes_from_50_cm-1": 0.7, "modes": [{"frequency_cm-1": 136, "symmetry": "E2g", "allowed_in": "Raman", "gruneisen_parameter": 1.1, "slope_cm-1_per_GPa": 1.6, "kinetic_energy_and_motion": "Mn 93%"}, {"frequency_cm-1": 143, "symmetry": "E2u", "allowed_in": "neither Raman nor infrared", "gruneisen_parameter": 1.6, "slope_cm-1_per_GPa": 2.7, "kinetic_energy_and_motion": "Mn 96%"}, {"frequency_cm-1": 160, "symmetry": "E2u", "allowed_in": "neither Raman nor infrared", "gruneisen_parameter": 0.7, "slope_cm-1_per_GPa": 1.2, "kinetic_energy_and_motion": "Ti 65%, Mn 35%"}, {"frequency_cm-1": 170, "symmetry": "B1u", "allowed_in": "neither Raman nor infrared", "gruneisen_parameter": 1.5, "slope_cm-1_per_GPa": 2.9, "kinetic_energy_and_motion": "Mn 100%"}, {"frequency_cm-1": 172, "symmetry": "A2g", "allowed_in": "neither Raman nor infrared", "gruneisen_parameter": 1.4, "slope_cm-1_per_GPa": 2.8, "kinetic_energy_and_motion": "Mn 100%"}, {"frequency_cm-1": 179, "symmetry": "E1g", "allowed_in": "Raman", "gruneisen_parameter": 1.22, "slope_cm-1_per_GPa": 2.5, "kinetic_energy_and_motion": "Mn 98%"}, {"frequency_cm-1": 185, "symmetry": "B1g", "allowed_in": "neither Raman nor infrared", "gruneisen_parameter": 1.45, "slope_cm-1_per_GPa": 3.1, "kinetic_energy_and_motion": "Mn 100%"}, {"frequency_cm-1": 196, "symmetry": "E1u", "allowed_in": "infrared", "gruneisen_parameter": 1.08, "slope_cm-1_per_GPa": 2.4, "kinetic_energy_and_motion": "Mn 60%, Ti 40%"}, {"frequency_cm-1": 208, "symmetry": "B1g", "allowed_in": "neither Raman nor infrared", "gruneisen_parameter": 0.99, "slope_cm-1_per_GPa": 2.4, "kinetic_energy_and_motion": "Ti 100%"}, {"frequency_cm-1": 211, "symmetry": "A2u", "allowed_in": "infrared", "gruneisen_parameter": 0.93, "slope_cm-1_per_GPa": 2.3, "kinetic_energy_and_motion": "Ti 68%, Mn 32%"}, {"frequency_cm-1": 212, "symmetry": "B2u", "allowed_in": "neither Raman nor infrared", "gruneisen_parameter": 1.24, "slope_cm-1_per_GPa": 3.0, "kinetic_energy_and_motion": "Ti 92%"}, {"frequency_cm-1": 223, "symmetry": "E1u", "allowed_in": "infrared", "gruneisen_parameter": 1.34, "slope_cm-1_per_GPa": 3.5, "kinetic_energy_and_motion": "Mn 77%, Ti 23%"}, {"frequency_cm-1": 226, "symmetry": "E2g", "allowed_in": "Raman", "gruneisen_parameter": 1.32, "slope_cm-1_per_GPa": 3.5, "kinetic_energy_and_motion": "Ti 82%, Mn 18%"}, {"frequency_cm-1": 238, "symmetry": "E1g", "allowed_in": "Raman", "gruneisen_parameter": 1.36, "slope_cm-1_per_GPa": 3.7, "kinetic_energy_and_motion": "Ti 98%"}, {"frequency_cm-1": 241, "symmetry": "B2u", "allowed_in": "neither Raman nor infrared", "gruneisen_parameter": 0.75, "slope_cm-1_per_GPa": 2.1, "kinetic_energy_and_motion": "Mn 94%"}, {"frequency_cm-1": 247, "symmetry": "E2u", "allowed_in": "neither Raman nor infrared", "gruneisen_parameter": 1.3, "slope_cm-1_per_GPa": 3.7, "kinetic_energy_and_motion": "Mn 69%, Ti 31%"}, {"frequency_cm-1": 254, "symmetry": "A1g", "allowed_in": "Raman", "gruneisen_parameter": 1.03, "slope_cm-1_per_GPa": 3.0, "kinetic_energy_and_motion": "Ti 100%"}, {"frequency_cm-1": 279, "symmetry": "E2g", "allowed_in": "Raman", "gruneisen_parameter": 1.38, "slope_cm-1_per_GPa": 4.5, "kinetic_energy_and_motion": "Mn 89%"}, {"frequency_cm-1": 282, "symmetry": "E1u", "allowed_in": "infrared", "gruneisen_parameter": 1.21, "slope_cm-1_per_GPa": 4.0, "kinetic_energy_and_motion": "Mn 94%"}, {"frequency_cm-1": 288, "symmetry": "A2u", "allowed_in": "infrared", "gruneisen_parameter": 1.13, "slope_cm-1_per_GPa": 3.8, "kinetic_energy_and_motion": "Mn 98%"}, {"frequency_cm-1": 362, "symmetry": "A1g", "allowed_in": "Raman", "gruneisen_parameter": 1.11, "slope_cm-1_per_GPa": 4.7, "kinetic_energy_and_motion": "Mn 100%"}, {"frequency_cm-1": 373, "symmetry": "B2u", "allowed_in": "neither Raman nor infrared", "gruneisen_parameter": 1.13, "slope_cm-1_per_GPa": 4.9, "kinetic_energy_and_motion": "Mn 98%"}], "bulk_modulus_GPa": 86, "percent_change_of_axes_for_1_percent_of_volume": {"a": 0.35, "c": 0.31}}, "structure": {"cell": {"a": 4.985, "c": 7.91}, "sites": [["Ti", "4f", "1/3", "2/3", 0.0695], ["Mn", "2a", 0, 0, 0], ["Mn", "6h", 0.8277, 0.6554, 0.25]], "relaxed_in": "r²SCAN", "starting_structure": "a calculated one from the Materials Project"}, "ground_state": {"method": "r²SCAN", "program": "dft", "energy_above_hull_meV_per_atom": 0, "magnetic_order": "antiferromagnetic"}, "notes_on_the_results": {"notes": ["If it's really a metal, free electrons largely hide the infrared lines.", "A separate calculation of its harmonic spectrum, by frozen waves, found no imaginary mode at its own wavevectors.", "The remaining notes are on the crystal's structure and ground state.", "In its magnetic order, a distortion strains the crystal by up to 1.7% and shifts atoms by up to 0.09 Å, which is averaged out in the structure that is given."]}, "run_times": {"this_property": ["r²SCAN relaxation in a fixed cell, 6 runs (24 atoms, 280 k-points, spin-polarised): from 44 s (2 steps) to 1.8 min (5 steps) on 16 vCPUs (AMD EPYC), summing to 7.2 min.", "r²SCAN finite-difference Γ-point phonons with their ground state, 3 runs (24 atoms, 280 k-points, spin-polarised): 1.9 to 2.7 h each on 16 vCPUs (Intel Xeon), summing to 6.7 h.", "Together these used 109 vCPU-hours."]}}